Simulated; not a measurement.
{"formula": "SrCaCrNbO6", "space_group": "Pc", "property": "piezoelectric response", "method": {"name": "r²SCAN+U (U = 1 eV on Cr), from the Berry phases and stresses of strained cells, the Born charges and the vibrations at Γ, at 0 K, with those charges from Berry phases, and with the electronic permittivity in HSE06, in its magnetic order", "program": "dft", "known_error": "In our tests of r²SCAN on three crystals like wurtzite, d₃₃ was 2 to 20% from the measured one, and a soft crystal's coefficients, or those whose electrons' and atoms' parts largely cancel, can be much further off; none of those tests was on a magnet."}, "notes": ["Perturbation theory here doesn't take r²SCAN with spin, so the electronic permittivity, on which k² and g rest in part, is HSE06's. In our tests HSE06's electronic permittivity was 5% below the measured one in MnO, and 7 to 25% below PBEsol+U's in four oxides.", "The coefficients are the independent ones of one domain, in Voigt's notation, with x along a and y in the plane of a and b. e is for a held strain, and d for a free crystal. Both change sign in the inverted crystal.", "The remaining notes are on the crystal's structure and ground state.", "In our tests on oxides, the gap in r²SCAN with a U missed measured ones by 0.5 eV on average, and was about as often too wide as too narrow.", "r²SCAN+U can choose the wrong magnetic order, or give one to a crystal that really has none."], "values": {"largest_longitudinal_e_C_per_m2": 0.42, "largest_longitudinal_d_pC_per_N": 2.1, "largest_shear_d_pC_per_N": 2.9, "size_of_hydrostatic_d_pC_per_N": 0.3, "largest_longitudinal_g_mV_m_per_N": 10.5, "largest_thickness_coupling_k2_percent": 0.3, "largest_shear_thickness_coupling_k2_percent": 0.4, "largest_clamped_film_e31f_C_per_m2": 0.45, "largest_harvesting_figure_GPa": 1.0, "e_C_per_m2": {"e11": -0.42, "e12": -0.03, "e13": 0.29, "e15": -0.02, "e24": -0.14, "e26": -0.1, "e31": -0.05, "e32": 0.01, "e33": 0.02, "e35": -0.01}, "d_pC_per_N": {"d11": -2.1, "d12": 0.2, "d13": 1.6, "d15": -0.3, "d24": -1.3, "d26": -0.9, "d31": -0.2, "d32": 0.1, "d33": 0.1, "d35": -0.1}, "elastic_constants_GPa": {"C11": 303, "C12": 125, "C13": 115, "C22": 299, "C23": 102, "C33": 324, "C44": 102, "C55": 97.0, "C66": 106, "C15": -1.5, "C25": -2.3, "C35": 5.3, "C46": -0.8}}, "structure": {"cell": {"a": 5.507, "b": 5.541, "c": 9.541, "beta": 125.2}, "sites": [["Sr", "2a", 0, 0.2304, 0], ["Ca", "2a", 0.4867, 0.2882, 0.4982], ["Cr", "2a", 0.2462, 0.2488, 0.7494], ["Nb", "2a", 0.7468, 0.2478, 0.2501], ["O", "2a", 0.0707, 0.0372, 0.2872], ["O", "2a", 0.4427, 0.4747, 0.2212], ["O", "2a", 0.4969, 0.0365, 0.7115], ["O", "2a", 0.55, 0.2669, -0.0001], ["O", "2a", 0.9211, 0.2405, 0.4994], ["O", "2a", 1.0024, 0.4755, 0.7801]], "relaxed_in": "r²SCAN+U (U = 1 eV on Cr)", "starting_structure": "a calculated one from the Materials Project"}, "ground_state": {"method": "r²SCAN+U", "program": "dft", "energy_above_hull_meV_per_atom": 13, "magnetic_order": "antiferromagnetic"}, "notes_on_the_results": {"notes": ["The longitudinal e is largest in size along (x, y, z) = (1.00, 0.00, 0.05), at −0.42 C/m². Of that, −0.11 comes from the electrons with the atoms held, and −0.31 from the atoms' shifts, which follow the vibration at 103 cm⁻¹ (62% Sr and 28% O, by kinetic energy).", "A plate's most nearly longitudinal thickness vibration has a coupling k² of up to 0.3%, with the plate's normal along (x, y, z) = (1.00, 0.00, 0.05). Along it, the static permittivity with the cell held is 22.2, and the stiffness against stretching is 303 GPa. A shear thickness vibration's k² is up to 0.4%, with the normal along (x, y, z) = (0.79, 0.00, 0.61). Its motion is along (x, y, z) = (−0.64, 0.00, 0.77), with an e of 0.29 C/m² in size and a stiffness at zero field of 101 GPa. The static permittivity along that normal is 23.2.", "In a film that its substrate holds in the plane, the transverse coefficient e₃₁,f, which is the charge on its faces for a stretch in the plane, is up to 0.45 C/m² in size, with the film's normal along (x, y, z) = (1.00, 0.00, 0.03). With that normal, e₃₁,f is +0.45 C/m² for a stretch along (x, y, z) = (−0.03, 0.00, 1.00), against +0.15 for one across that. Of the +0.45, +0.07 comes from the electrons with the atoms held, and +0.38 from the atoms' shifts, to which the vibration at 103 cm⁻¹ (62% Sr and 28% O, by kinetic energy) gives +0.29. The harvesting figure e₃₁,f²/ε is up to 1.0 GPa, with the normal along (x, y, z) = (1.00, 0.00, 0.03), where the film's relative permittivity is 22.3.", "In size, the largest longitudinal d is 2.1 pC/N, along (x, y, z) = (1.00, 0.00, 0.06). The largest voltage coefficient g of a plate with electrodes on its faces, which is d over the free crystal's permittivity, both along its normal, is 10.5 mV m/N, along (x, y, z) = (1.00, 0.00, 0.05). The largest shear coefficient of any cut is 2.9 pC/N in size, with the field along (x, y, z) = (0.78, 0.00, 0.63), and the shear in a plane that contains the field. The hydrostatic coefficient, which is the polarisation that an equal pressure on all sides gives, is 0.3 pC/N in size.", "For comparison, the crystal was relaxed again and calculated wholly in PBEsol, with a U of 2.8 eV on Cr. Its volume there is 1.4% smaller. Its gap on the k-mesh is then 2.41 eV. That gives a largest longitudinal e of 0.44 C/m² and d of 2.3 pC/N. That relaxation, and any run in PBEsol with phonons or Berry phases, count in this record's times, but not in its values."]}, "run_times": {"this_property": ["r²SCAN+U finite-difference Γ-point phonons with their ground state (40 atoms, 32 k-points, spin-polarised): 89 min on 16 vCPUs (Intel Xeon).", "r²SCAN+U single point with Berry-phase polarisation, 70 runs (40 atoms, 48 k-points, spin-polarised): 30 s to 2.4 min each on 16 vCPUs, summing to 85 min.", "HSE06 single point (40 atoms, 12 k-points, spin-polarised): 2.2 min on 16 vCPUs (Intel Xeon).", "HSE06 DFPT permittivity and Born charges with their ground state (40 atoms, 12 k-points, further k-points of its own for the field's response, spin-polarised): 11 min on 32 vCPUs (AMD EPYC).", "PBEsol+U single point, 2 runs (40 atoms, spin-polarised): 39 s (16 k-points) and 2.9 min (100 k-points) on 4 vCPUs (Intel Xeon 6975P-C).", "PBEsol+U relaxation (40 atoms, 16 k-points, spin-polarised, 5 steps): 70 s on 4 vCPUs (AMD EPYC 9R45).", "PBEsol+U single point with band energies, 2 runs (40 atoms, 100 k-points, spin-polarised): 2.5 min (bands at 5 k-points) and 23 min (bands at 44 k-points) on 4 vCPUs (AMD EPYC).", "PBEsol+U single point with band energies (40 atoms, 100 k-points, bands at 11 k-points, spin-polarised): 5 s on one H100 GPU.", "PBEsol+U DFPT Γ-point phonons, permittivity and Born charges with their ground state (40 atoms, 32 k-points, further k-points of its own for the field's response, spin-polarised): 7.3 min on 16 vCPUs (AMD EPYC).", "PBEsol+U single point with Berry-phase polarisation, 9 runs (40 atoms, 48 k-points, spin-polarised): 53 s to 1.9 min each on 16 vCPUs (Intel Xeon), summing to 11 min.", "Together these used 59 vCPU-hours and 5 s of an H100."]}}